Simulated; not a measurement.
{"formula": "ScFe4Al", "space_group": "F-43m", "property": "magnetic ground state among collinear orders", "method": {"name": "r²SCAN", "program": "dft", "known_error": "On metals of V to Ni other than oxides and halides in our tests, it told rightly whether a magnet has a net moment or is an antiferromagnet in 82 of 96, made strong magnets' net moments 14% too large on average, and gave moments to 13 of 22 that have no magnetic order. Its competing phases and elements may have used any of our builds. Put on one zero, their energies agreed within 0.13 meV per atom in nine of ten, but about one magnetic run in fifty ended in another state."}, "notes": ["The moments are spins alone, and a site's is that within a sphere whose radius is about 0.4 of its atom's shortest bond.", "Moments that are too large can reverse the polarisation's sign, as they do in iron.", "r²SCAN puts the magnetic metals Cr, Fe and Co too low in energy beside many of their compounds, so one that has been made can seem unstable, most of all where that element is among its competing phases.", "In our tests r²SCAN made most magnetic metals' net moments too large, a few by over half. A weak moment can be several times too large, and even a large one may not be real."], "caution": "Some of these results are doubtful; see the notes after them.", "structure": {"cell": {"a": 6.909}, "sites": [["Sc", "4a", 0, 0, 0], ["Fe", "16e", 0.6251, 0.6251, 0.6251], ["Al", "4c", 0.25, 0.25, 0.25]], "relaxed_in": "r²SCAN", "starting_structure": "a calculated one from the Alexandria database"}, "values": {"magnetic_order": "ferromagnetic", "kind_of_order_is_decided_in_this_method": true, "net_moment_μB_per_formula_unit": 8.49, "magnetisation_T": 1.2, "site_moments_μB": {"Sc": -0.46, "Fe": 2.46, "Al": -0.17}, "spin_polarisation_at_fermi_level_percent": -54, "list_of_orders": [{"order": "parallel spins", "energy_meV_per_magnetic_atom": 0}, {"order": "spins opposed in 1/4 of the Fe–Fe pairs at 2.44 Å and half at 4.23 Å", "energy_meV_per_magnetic_atom": 40}, {"order": "spins opposed in 1/3 of the Fe–Fe pairs at 2.44 Å and 2/3 at 4.23 Å", "energy_meV_per_magnetic_atom": 66}, {"order": "spins opposed in 2/3 of the Fe–Fe pairs at 2.44 Å and 1/3 at 4.23 Å", "energy_meV_per_magnetic_atom": 288}]}, "ground_state": {"method": "r²SCAN", "program": "dft", "energy_above_hull_meV_per_atom": 68}, "notes_on_the_results": {"notes": ["By their coarse meshes of k-points, the list's energies can be several meV off.", "The polarisation is averaged over about 0.1 eV, and is negative since it favours the minority spin.", "The opposed moments on Sc are too small to count in the order's name, and over 0.5 μB they would make it ferrimagnetic.", "This is the lowest state found from nine collinear starts. The list's distances and energies, per Fe, are from rougher runs with fewer k-points, on the structure relaxed from parallel spins. With the two compared states relaxed and with the full k-points, the best other state lies 33 meV per Fe higher. The list leaves out further states, from +88 up."]}}